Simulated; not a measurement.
{"material": "amorphous Ti₄₃Nb₂₉Si₂₈ oxide", "nominal_atomic_percent": {"Nb": 9.22, "O": 68.2, "Si": 8.9, "Ti": 13.67}, "how_its_cells_were_made": "The learned potential PET-MAD-S 1.6 cooled 6 melts of about 101 atoms (starting temperature 3800 to 4200 K) at 84 to 93 K/ps, with its pressure corrected to DFT's, to 45% of their starting temperature, and then to 300 K in a few ps. VASP, in r²SCAN+rVV10 without spin, then relaxed each glass's atoms and volume at 0 K. Springs kept the hot anions from pairing. So fast a quench leaves more disorder than a real glass has, and the composition may really crystallise or unmix.", "cell": "Number 6 of 6. One cell's values scatter about the glass's.", "atoms_in_the_cell": {"Nb": 10, "O": 71, "Si": 9, "Ti": 14}, "structure": {"method": "A learned potential's quench, last relaxed in r²SCAN+rVV10 by our DFT code.", "cubic_cell_side_angstrom": 11.115, "positions_angstrom": {"Nb": [[2.13, 9.59, 2.33], [5.19, 8.94, 1.68], [9.73, 9.72, 9.39], [9.31, 1.35, 6.75], [5.45, 6.45, 10.36], [8.48, 9.68, 4.44], [4.12, 5.27, 2.46], [8.3, 0.29, 1.53], [6.27, 1.62, 8.44], [10.47, 8.38, 2.11]], "O": [[1.14, 6.92, 10.34], [4.48, 2.22, 8.14], [1.22, 1.93, 8.89], [1.98, 10.59, 8.1], [2.33, 6.89, 2.5], [9.63, 6.59, 6.29], [7.53, 4.02, 2.15], [6.52, 6.02, 6.24], [9.34, 2.21, 5.11], [6.2, 10.91, 8.69], [0.29, 5.73, 8.07], [3.52, 6.66, 10.01], [4.71, 7.9, 5.5], [0.96, 8.6, 1.06], [2.52, 4.51, 8.49], [2.12, 5.1, 0.87], [6.7, 1.52, 1.42], [5.51, 8.71, 10.74], [4.22, 9.26, 8.13], [1.59, 2.46, 0.61], [2.62, 0.4, 10.48], [5.87, 4.7, 10.27], [7.08, 6.78, 0.36], [10.05, 3.35, 7.84], [6.04, 8.17, 3.06], [8.27, 1.91, 8.39], [5.05, 10.53, 5.24], [5.25, 5.78, 3.79], [7.05, 9.7, 1.24], [8.9, 11.07, 11.0], [0.03, 1.04, 6.73], [0.63, 9.37, 3.35], [9.25, 10.74, 5.64], [9.26, 10.0, 2.53], [9.55, 8.45, 0.37], [9.45, 1.63, 2.23], [2.71, 9.54, 5.91], [6.88, 3.8, 7.63], [7.86, 6.21, 3.89], [3.29, 8.89, 0.89], [2.08, 7.85, 7.81], [1.37, 3.49, 6.61], [4.66, 4.15, 6.24], [7.32, 8.63, 5.37], [7.34, 0.02, 3.7], [2.68, 4.44, 3.41], [8.85, 5.7, 8.62], [4.92, 10.77, 2.06], [9.67, 8.16, 4.04], [6.29, 2.2, 10.17], [9.39, 4.41, 3.95], [0.2, 10.66, 9.92], [9.3, 10.77, 8.06], [6.89, 1.3, 6.37], [5.08, 4.08, 1.51], [4.06, 1.81, 1.08], [3.04, 1.75, 5.99], [0.13, 4.03, 2.03], [4.51, 6.78, 1.16], [8.3, 3.75, 10.58], [0.7, 2.18, 3.97], [5.97, 7.21, 8.75], [7.82, 9.0, 9.49], [6.95, 3.85, 4.86], [5.18, 1.81, 3.58], [0.26, 4.13, 10.3], [3.61, 9.16, 3.48], [0.46, 5.75, 4.59], [10.18, 8.07, 8.49], [10.58, 6.58, 2.39], [2.07, 0.29, 1.94]], "Si": [[2.6, 1.26, 0.73], [4.05, 9.27, 5.06], [1.47, 0.38, 9.33], [0.98, 3.94, 0.61], [5.2, 1.25, 2.06], [6.26, 4.44, 6.24], [7.75, 4.59, 3.62], [10.01, 6.56, 7.88], [2.72, 9.3, 7.52]], "Ti": [[6.09, 0.8, 4.83], [2.42, 7.09, 0.5], [1.97, 6.36, 8.83], [6.23, 7.12, 4.84], [7.73, 8.4, 0.09], [1.22, 5.45, 2.98], [1.29, 1.95, 5.71], [5.81, 9.1, 8.96], [3.38, 3.25, 7.14], [0.65, 3.67, 8.53], [6.77, 3.51, 0.42], [9.83, 6.31, 4.52], [10.23, 2.76, 3.43], [8.46, 3.9, 8.76]]}}, "density": {"method": "The volume that VASP's r²SCAN+rVV10 gave after the learned potential's quench.", "known_error": "It was 4% from the measured density (root mean square) in 45 oxide glasses and dense films.", "g_per_cm3": 3.61}, "thermal_conductivity": {"method": "Calculated by the harmonic theory of Allen and Feldman, in r²SCAN+rVV10 without spin, by our plane-wave PAW DFT code. That relaxed the cell's atoms again at its volume, to 0.003 eV/Å, and found its force constants by perturbation theory, at 500 eV and Γ. They were interpolated to 4×4×4 wavevectors, with the long-ranged forces of the Born charges. A mode's diffusivity sums its couplings to the others by the heat flux, and we gave that sum's delta function a Gaussian's standard deviation of 1.2 meV, which is four spacings of the lower half of the modes. The modes have Bose–Einstein statistics, and the structure is frozen at every temperature. Anharmonicity, the long free paths of sound waves, any electrons' heat and a film's interfaces are left out.", "known_error": "It usually reads low, and it failed its check on films. For about 55 bulk oxide glasses at room temperature, it gave a median 0.8 of the measured value, and 0.65 to 1.1 for eight in ten. About a quarter of those were measured as diffusivities, which we multiplied by our own heat capacities. For 19 oxide and nitride films the median was 0.8 too, but that range was 0.5 to 1.6, and it predicted the changes between one laboratory's films no better than assuming none. In–Zn and In–Ga–Zn oxides read 0.45 to 0.75, and no oxide of Hf or Zr could be checked. Other temperatures are nearly unchecked, and the cold values can be much lower still, as Si₃N₄'s was at 100 K.", "at_300_k_w_per_m_k": 0.865, "along_x_y_and_z_at_300_k_w_per_m_k": [0.887, 0.882, 0.825], "by_temperature_w_per_m_k": {"100 K": 0.425, "150 K": 0.592, "200 K": 0.712, "250 K": 0.799, "300 K": 0.865, "400 K": 0.952, "500 K": 1.0, "600 K": 1.04}}, "dielectric_response": {"method": "Perturbation theory in r²SCAN+rVV10 by our DFT code, on a shifted 2×2×2 mesh, with the ions' part from the harmonic modes at Γ. One soft mode can dominate that part in a cell.", "known_error": "These weren't themselves checked against measurements. In 356 oxide cells both constants were a median 2% above those of a method in VASP, whose static constant erred by about 25% against measured oxides. That one was 1.6 to 1.8 times too high for five of nine films with much La or Zr, and only 0.4 to 0.6 of the four highest measured constants, those of Nb₂O₅, SrTa₂O₆, LaLuO₃ and a bismuth borate.", "electronic_dielectric_constant": 4.06, "static_dielectric_constant": 15.2, "mean_born_charges_e": {"Nb": 5.65, "O": -2.25, "Si": 3.99, "Ti": 4.84}}, "run_times": ["r²SCAN+rVV10 relaxation, perturbation theory with a field and Allen–Feldman sums in our DFT code (104 atoms): 609 s on 16 vCPUs (AMD EPYC)."]}